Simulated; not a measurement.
{"formula": "Ac(OH)2Br", "space_group": "P2_1/m", "property": "refractive index and optical absorption", "method": {"name": "r²SCAN by independent particles, moved to HSE06's gap, without excitons, local fields, phonons or spin–orbit coupling", "program": "dft", "known_error": "In our tests on 54 crystals with direct gaps over 1.2 eV, it missed the refractive index measured below the gap by 3% on average, while Abbe numbers were about a quarter too high, and absorption near the edge was often only half the measured."}, "notes": ["The remaining notes are on the crystal's structure and ground state.", "The gap in r²SCAN is typically 20 to 30% too narrow, by our tests.", "With spin–orbit coupling a gap in r²SCAN is usually too narrow, so it needn't be nearer the real one than the gap without."], "caution": "Some of these results are doubtful; see the notes after them.", "structure": {"cell": {"a": 6.584, "b": 4.197, "c": 7.353, "beta": 113.93}, "sites": [["Ac", "2e", 0.1876, 0.25, 0.371], ["O", "2e", 0.0731, 0.25, 0.6621], ["O", "2e", 0.604, 0.25, 0.4255], ["H", "2e", 0.1936, 0.25, 0.7928], ["H", "2e", 0.6054, 0.25, 0.2946], ["Br", "2e", 0.7301, 0.25, 0.9427]], "relaxed_in": "r²SCAN", "starting_structure": "a guess, made by putting other elements into another crystal's structure, and relaxing or resizing it with learned potentials"}, "values": {"refractive_index_at_long_wavelengths": 1.84, "electronic_permittivity": 3.38, "refractive_index_at_589_nm": 1.87, "refractive_index_at_589_nm_by_polarisation": {"nearly perpendicular to the bc plane": 1.85, "along b": 1.87, "at 7° from c": 1.88}, "birefringence_at_long_wavelengths": 0.034, "birefringence_at_589_nm": 0.035, "abbe_number": 44, "onset_of_direct_absorption_at_1_per_μm_eV": 5.81, "onset_above_band_gap_eV": 0.04, "onset_of_direct_absorption_at_10_per_μm_eV": 6.67, "direct_absorption_at_589_nm_per_μm": 0, "efficiency_of_an_ideal_solar_cell_0.5_μm_thick_by_direct_absorption_percent": 0.0}, "ground_state": {"method": "r²SCAN", "program": "dft", "energy_above_hull_meV_per_atom": 0, "magnetic_order": "none"}, "notes_on_the_results": {"notes": ["Every transition is moved up by 0.60 eV, which makes the least direct gap 5.77 eV, as in HSE06. That is also its band gap.", "The transition across r²SCAN's least direct gap, at Γ, is allowed: its Kane energy 2|p|²/m is 7.03 eV, as a mean over polarisations. That is summed over the 2 transitions within about 0.03 eV of the lowest.", "Some polarisation reaches 1 per μm at 5.78 eV, and at 6.48 eV all of them do, a spread of 0.69 eV. The first polarisation lies along b and the last nearly perpendicular to the ab plane, 90° apart.", "Up to 13 eV, the mean ε₂, smoothed by 0.1 eV, has a peak of 6.0 at 9.0 eV.", "Spin–orbit coupling, which is left out, narrows the least direct gap by 0.19 eV, and may move the onsets by as much.", "The onsets share the error of HSE06's gap. In our tests on crystals other than halides to which it gave 4 to 6 eV, HSE06 missed 14 measured band gaps by 0.4 eV on average, nearly always too narrow, and 28 edges of absorption by as much, either way."]}, "run_times": {"this_property": ["HSE06 single point with band energies (12 atoms, 45 k-points, bands at 4 k-points): 19 s on 16 vCPUs (AMD EPYC).", "r²SCAN single point with independent-particle optics, 2 runs (12 atoms, 100 k-points): 13 s (1 k-point for the optics, 49 empty bands) and 2.2 min (63 empty bands, k·p interpolation between the k-points) on 4 vCPUs (AMD EPYC).", "Together these used 15 vCPU-minutes."]}}